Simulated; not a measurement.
{"formula": "Ag2NiMnO4", "space_group": "P2/m", "property": "dielectric response", "method": {"name": "r²SCAN+U (U = 2.4 eV on Ni and 1.7 eV on Mn) finite displacements for the vibrations and the Born charges, by forces and Berry phases, and PBEsol+U (U = 3.9 eV on Mn and 6.2 eV on Ni) perturbation theory for the electronic permittivity, at 0 K, in its magnetic order", "program": "dft", "known_error": "In our tests on magnetic insulators, nearly all with a U, PBEsol's electronic permittivity on its own structures was typically 17% above the measured one (17 crystals, whose mean errors ran from 5 to 40%), and in CrN, where it stood in as it does here, both permittivities were about 35% above those of one measured film."}, "notes": ["The indices and the reflectance, at normal incidence, hold well below the gap and above the vibrations, and the polarisability is by Clausius and Mossotti's relation. A single permittivity is a mean over directions, and the single index and the reflectance follow from the mean electronic permittivity. The principal indices are listed lowest first, and the birefringence is their spread.", "Tensors have x along a and y in the plane of a and b, and a Born tensor is that of the atom at its site's listed position, with a row for each direction of the field. An element's sites are numbered in the structure's order.", "The listed frequencies are harmonic, at Γ and transverse, with each degenerate set given once. Stability away from Γ wasn't calculated.", "The remaining notes are on the crystal's structure and ground state.", "In our tests on oxides, the gap in r²SCAN with a U missed measured ones by 0.5 eV on average, and was about as often too wide as too narrow.", "r²SCAN+U can choose the wrong magnetic order, or give one to a crystal that really has none."], "caution": "Some of these results are doubtful; see the notes after them.", "structure": {"cell": {"a": 5.189, "b": 2.948, "c": 6.424, "beta": 106.51}, "sites": [["Ag", "1a", 0, 0, 0], ["Ag", "1e", 0.5, 0.5, 0], ["Ni", "1f", 0, 0.5, 0.5], ["Mn", "1g", 0.5, 0, 0.5], ["O", "2m", 0.1325, 0, 0.3378], ["O", "2n", 0.4094, 0.5, 0.6615]], "relaxed_in": "r²SCAN+U (U = 2.4 eV on Ni and 1.7 eV on Mn)", "starting_structure": "a calculated one, made by putting other elements into a structure from the Materials Project or the Crystallography Open Database and relaxing it with the learned potential PET-OMat"}, "values": {"static_permittivity": 14.3, "electronic_permittivity": 10.0, "ionic_permittivity": 4.27, "refractive_index": 3.17, "principal_refractive_indices": [3.09, 3.131, 3.285], "birefringence": 0.195, "reflectance_below_the_gap": 0.271, "electronic_polarisability_Å3_per_formula_unit": 16.9, "static_permittivity_tensor": [[14.3, 0, 0.7], [0, 16.9, 0], [0.7, 0, 11.7]], "electronic_permittivity_tensor": [[9.64, 0, 0.12], [0, 10.8, 0], [0.12, 0, 9.71]], "born_charges_e": [{"site": "Ag1", "mean": 1.04, "tensor": [[0.4, 0, 0.3], [0, 0.63, 0], [0.16, 0, 2.07]]}, {"site": "Ag2", "mean": 1.21, "tensor": [[1.01, 0, -0.05], [0, 0.77, 0], [-0.26, 0, 1.85]]}, {"site": "Ni", "mean": 1.92, "tensor": [[2.74, 0, -0.5], [0, 2.0, 0], [-0.29, 0, 1.02]]}, {"site": "Mn", "mean": 4.16, "tensor": [[4.09, 0, 0.91], [0, 5.77, 0], [1.11, 0, 2.63]]}, {"site": "O1", "mean": -2.05, "tensor": [[-2.6, 0, -0.44], [0, -1.46, 0], [-0.88, 0, -2.09]]}, {"site": "O2", "mean": -2.12, "tensor": [[-1.53, 0, 0.11], [0, -3.13, 0], [0.51, 0, -1.7]]}], "infrared_active_frequencies_cm-1": [81, 84, 87, 123, 146, 215, 217, 315, 337, 435, 455, 466, 477, 601, 614], "permittivity_that_each_adds": [0.01, 0.19, 0.07, 0.01, 0.01, 0.01, 0.02, 0.06, 0.31, 1.6, 0.36, 0.14, 0.81, 0.48, 0.19], "other_optical_frequencies_cm-1": [351, 361, 443, 500, 546, 639], "highest_polar_longitudinal_frequency_cm-1": 660}, "ground_state": {"method": "r²SCAN+U", "program": "dft", "energy_above_hull_meV_per_atom": 0, "magnetic_order": "antiferromagnetic"}, "notes_on_the_results": {"notes": ["Perturbation theory here doesn't take r²SCAN with spin, so the electronic permittivity is PBEsol+U's, on the same structure. HSE06 gave no electronic permittivity. The response to a field didn't converge with the k-points of our usual mesh, and no finer one was run. So PBEsol stood in for HSE06, with a U of 3.9 eV on Mn and 6.2 eV on Ni. In our tests PBEsol+U's value was 8 to 34% above HSE06's in seven magnets, and 81% in one with a narrow gap, so it doesn't compare well with another crystal's in HSE06.", "Of the 4.27 that the ions add to the mean permittivity, 1.60 comes from the vibration at 435 cm⁻¹ (kinetic energy 68% O, 19% Mn and 12% Ni), 0.81 from that at 477 cm⁻¹ (54% O and 44% Mn) and 0.48 from that at 601 cm⁻¹ (85% O). The lowest vibration that adds 0.1 or more is at 84 cm⁻¹ (48% Ag, 20% Ni, 17% Mn and 16% O), and adds 0.19. The polar vibrations' mean frequency, weighted by what each adds and taken over inverse squares, is 272 cm⁻¹.", "The lowest optical vibration's kinetic energy is 82% Ag, and the highest one's 100% O.", "With so narrow a gap the electronic permittivity can be far off.", "Whether it has a gap depends on its magnetic state, since it is a metal in at least one other that was tried.", "The structure's symmetry forbids piezoelectricity.", "For comparison, the crystal was relaxed again and calculated wholly in PBEsol, with a U of 3.9 eV on Mn and 6.2 eV on Ni. Its volume there is 0.7% smaller. Its gap on the k-mesh is then 0.42 eV. That gives a mean electronic permittivity of 10.48 and a static one of 14.2, with the lowest vibration at 84 cm⁻¹. That relaxation, and any run in PBEsol with phonons or Berry phases, count in this record's times, but not in its values.", "A separate calculation in HSE06, on the structure that is given, and free to go on to a finer k-mesh, gave a mean electronic permittivity of 7.03. HSE06 was usually the nearer to measurement in our tests on magnets, so this record's electronic permittivity and indices may be too high by more than its known error says. But with so narrow a gap HSE06's can be far off too.", "The remaining notes are on the crystal's structure and ground state.", "In rougher runs, whose k-points may differ, another magnetic order lies only 2.1 meV per Ni or Mn atom above the one that is given, and has a gap in r²SCAN+U that is about 0.4 eV narrower."]}, "run_times": {"this_property": ["r²SCAN+U finite-difference Γ-point phonons with their ground state (16 atoms, 192 k-points, spin-polarised): 10 min on 16 vCPUs (AMD EPYC).", "r²SCAN+U single point with Berry-phase polarisation, 17 runs (16 atoms, 273 k-points, spin-polarised): 28 to 70 s each on 16 vCPUs, summing to 13 min.", "HSE06 single point (16 atoms, 48 k-points, spin-polarised): 48 s on 16 vCPUs (AMD EPYC).", "HSE06 DFPT permittivity and Born charges with their ground state (16 atoms, 48 k-points, spin-polarised): 38 min on 32 vCPUs (AMD EPYC).", "PBEsol+U single point, 18 runs (16 atoms, spin-polarised): from 8 s (30 k-points, light settings) to 19 s (48 k-points) on 4 vCPUs (AMD EPYC), summing to 3.8 min.", "PBEsol+U single point, 3 runs (16 atoms, spin-polarised): from 12 s (192 k-points) to 15 s (240 k-points) on 16 vCPUs, summing to 41 s.", "PBEsol+U search for the lowest filling of the orbitals, 3 runs (16 atoms, spin-polarised, light settings): from 5 s to 9 s (both of those: 15 k-points) on 4 vCPUs (AMD EPYC), summing to 22 s.", "PBEsol+U single point with band energies, 5 runs (16 atoms, 192 k-points, spin-polarised): from 15 s (bands at 20 k-points) to 33 s (bands at 194 k-points) on 16 vCPUs (AMD EPYC), summing to 1.8 min.", "PBEsol+U DFPT permittivity and Born charges with their ground state (16 atoms, 192 k-points, 648-point k-mesh for the density and further k-points of its own for the field's response, spin-polarised): 3.6 min on 32 vCPUs (AMD EPYC).", "PBEsol+U relaxation (16 atoms, 100 k-points, spin-polarised, 6 steps): 16 s on 16 vCPUs (AMD EPYC).", "PBEsol+U DFPT Γ-point phonons, permittivity and Born charges with their ground state (16 atoms, 192 k-points, further k-points of its own for the field's response, spin-polarised): 5.8 min on 16 vCPUs (AMD EPYC).", "Together these used 31 vCPU-hours."]}}